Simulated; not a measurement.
{"formula": "AlSb", "space_group": "F-43m", "property": "the elastic constants, and the bulk, shear and Young's moduli", "method": {"name": "small strains, starting from the crystal as relaxed in r²SCAN+D3", "program": "our DFT code", "run_in": "r²SCAN+D3", "as_run": ["Our DFT code strained the relaxed crystal, in r²SCAN+D3."], "in_general": "The cell is strained slightly along each independent direction, its atoms are relaxed, and the elastic constants are read from the stresses, in the ground state's own method and magnetic order. The moduli are Hill's means for a dense polycrystal at 0 K. They say how a perfect crystal gives at first, and nothing of when it yields or breaks. Our DFT code, VASP or ABINIT gives the forces and stresses, and our own scripts fit the constants to them. Outside our DFT code they also relax the atoms, and they correct VASP's stress for its cutoff."}, "notes": ["Our DFT code strained the relaxed crystal, in r²SCAN+D3."], "structure": {"cell": {"a": 6.149}, "sites": [["Al", "4a", 0, 0, 0], ["Sb", "4c", 0.25, 0.25, 0.25]], "relaxed_in": "r²SCAN+D3", "starting_structure": "a measured one from the Crystallography Open Database"}, "values": {"bulk_modulus_in_GPa": 58, "shear_modulus_in_GPa": 33, "Young's_modulus_in_GPa": 83}, "notes_on_the_results": {"notes": ["Elastic constants in GPa (atoms relaxed under strains of about 1%): C₁₁ = 88.0, C₁₂ = 42.4, C₄₄ = 41.9.", "A polycrystal, by Hill's mean: bulk modulus 57.6 GPa, shear modulus 32.8 GPa, Young's modulus 82.7 GPa, Poisson's ratio 0.26."]}, "run_times": {"this_calculation": ["Our DFT code, r²SCAN+D3 relaxation in a fixed cell for the elastic constants, 2 runs (2 atoms, 7×7×7 k-mesh, 3 steps): 7 s each on 4 vCPUs (Intel Xeon)."]}}